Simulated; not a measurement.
{"formula": "YScZn", "space_group": "I4mm", "property": "magnetic ground state among collinear orders", "method": {"name": "r²SCAN", "program": "dft", "known_error": "On metals with no moment on V to Ni or in an f shell in our tests, it told rightly whether a magnet has a net moment or is an antiferromagnet in 4 of 7, gave moments to 7 of 18 that have no magnetic order, and made weak magnets' moments several times too large. Its competing phases and elements may have used any of our builds. Put on one zero, their energies agreed within 0.13 meV per atom in nine of ten, but about one magnetic run in fifty ended in another state."}, "notes": ["The moments are spins alone, and a site's is that within a sphere whose radius is about 0.4 of its atom's shortest bond."], "caution": "Some of these results are doubtful; see the notes after them.", "values": {"magnetic_order": "antiferromagnetic", "kind_of_order_is_decided_in_this_method": true, "net_moment_μB_per_formula_unit": 0.0, "site_moments_μB": {"Y": [0.15, -0.15], "Sc": [0.18, -0.18]}, "list_of_orders": [{"order": "the ground state's order (spins opposed in half of the Y–Y pairs at 3.44 Å and 2/5 of the Sc–Y pairs at 3.46 Å)", "energy_meV_per_magnetic_atom": -6.2}, {"order": "parallel spins", "energy_meV_per_magnetic_atom": 0}, {"order": "spins opposed in half of the Y–Y pairs at 3.44 Å and 1/5 of the Sc–Y pairs at 3.46 Å (0.1 μB on Sc)", "energy_meV_per_magnetic_atom": 0.1}]}, "structure": {"cell": {"a": 3.447, "c": 11.848}, "sites": [["Y", "2a", 0, 0, 0], ["Sc", "2a", 0, 0, 0.2897], ["Zn", "2a", 0, 0, 0.6623]], "relaxed_in": "r²SCAN", "starting_structure": "a calculated one from the Alexandria database"}, "ground_state": {"method": "r²SCAN", "program": "dft", "energy_above_hull_meV_per_atom": 57}, "notes_on_the_results": {"notes": ["By their coarse meshes of k-points, the list's energies can be several meV off.", "Another structure of this formula, one from OQMD in space group Pnma, lies 53 meV per atom below the crystal.", "Spins are opposed in half of the Sc–Sc pairs at 3.45 Å and in half of the Y–Y pairs at 3.45 Å. The spins form (101) layers 1.0 to 2.4 Å apart, two up and two down. DFT often gives a metal weak moments that the real one lacks, so this one's may not be real.", "This is the lowest state found from ten collinear starts. The list's distances and energies, per Y or Sc atom, are from rougher runs with fewer k-points, on the structure relaxed from parallel spins. With the two compared states relaxed and with the full k-points, this state lies 7.3 meV per Y or Sc atom below parallel spins. The list leaves out further states, from +1.0 up."]}}